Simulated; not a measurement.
{"formula": "NiV2F12", "space_group": "P-1", "property": "Bader charges", "method": {"name": "r²SCAN+U+rVV10 (U = 2.4 eV on Ni and 1 eV on V), with Bader's analysis of the density", "program": "our DFT code", "known_error": "In our tests on over 100 crystals, our DFT code's and VASP's mean charges of an element differed by 0.01 e in the median, and by about 0.3 e at most, in perchlorates, where our DFT code's match a calculation with all the electrons."}, "notes": ["Sites are numbered by element in the order of the structure's list, and are given only where an element's atoms differ by 0.05 e or more.", "A Bader charge is not an oxidation state: in a salt it's usually smaller, and in an alloy it also counts how the atoms share the space.", "Our own script averages the atoms' charges, and gives any maximum of the density on a bond between two like atoms of a non-metal or metalloid to those atoms.", "The remaining notes are on the crystal's structure and ground state.", "In our tests on five chlorides and bromides, the gap in r²SCAN with a U was up to 1.5 eV too narrow. We have tested no fluoride, whose gap may be several eV too narrow.", "r²SCAN+U+rVV10 can choose the wrong magnetic order, or give one to a crystal that really has none."], "caution": "The crystal's structure or ground state is in some doubt; see the notes after the results.", "structure": {"cell": {"a": 4.797, "b": 5.169, "c": 8.438, "alpha": 74.38, "beta": 89.78, "gamma": 62.85}, "sites": [["Ni", "1a", 0, 0, 0], ["V", "2i", 0.2608, 0.5115, 0.7359], ["F", "2i", 0.0232, 0.2707, 0.4344], ["F", "2i", 0.0032, 0.7342, 0.8672], ["F", "2i", 0.0698, 0.2659, 0.802], ["F", "2i", 0.438, 0.7404, 0.7078], ["F", "2i", 0.4629, 0.7383, 0.066], ["F", "2i", 0.4816, 0.7331, 0.3627]], "relaxed_in": "r²SCAN+U+rVV10 (U = 2.4 eV on Ni and 1 eV on V)", "starting_structure": "a guess, made by putting other elements into another crystal's structure, and relaxing or resizing it with learned potentials"}, "values": {"mean_charges_e": {"Ni": 1.57, "V": 2.65, "F": -0.57}, "charges_of_unlike_sites_e": {"F1": -0.49, "F2": -0.65, "F3": -0.65, "F4": -0.49, "F5": -0.66, "F6": -0.5}, "mean_basin_volumes_Å3": {"Ni": 8.5, "V": 5.7, "F": 13.1}}, "ground_state": {"method": "r²SCAN+U+rVV10", "program": "our DFT code", "energy_above_hull_meV_per_atom": 0, "magnetic_order": "ferromagnetic", "kind_of_order_is_decided_in_this_method": false}, "notes_on_the_results": {"notes": ["The remaining notes are on the crystal's structure and ground state.", "The magnetic order is undecided, since the lowest states are too close to rank with confidence."]}, "run_times": {"this_property": ["Our DFT code, r²SCAN+U+rVV10 single point with Bader charges (15 atoms, 224 k-points, spin-polarised): 55 s on 16 vCPUs (AMD EPYC)."]}}